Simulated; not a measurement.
{"fragment": "CH3N(CH)CH2CN(CH)CH3", "formula": "C6H10N2", "face": "CoAl(110)", "about": "Part of a network of reactions for the thermal atomic layer deposition of CoAl on itself. The slab was cut from the crystal at rev-vdW-DF2's lattice (a = 2.839 Å), and is 6.2 Å thick, with its lowest 50% of atoms held and Al and Co outermost. It's the face that NiAl and RhAl have lowest in rev-vdW-DF2, and its surface energy is 5% above that of CoAl's own lowest, (210), at the middle of the film's range of chemical potentials. In rev-vdW-DF2's tests of this slab with Cl, CO and an adatom, a finer k-mesh than the energies' moved an energy of adsorption by up to 0.02 eV (0.8%), a wider cell (where the site was the same) by 0.006 eV (0.3%), and more held layers by 0.04 eV (1.9%), where the percentages are of those energies' mean size. The clean slab has no moment in rev-vdW-DF2, but r²SCAN+rVV10 has a magnetic state that is 41 meV an atom lower, which isn't used.", "method": "Plane-wave PAW DFT. rev-vdW-DF2 made the structures and vibrations, from starts that learned potentials proposed, and r²SCAN+rVV10, optB88-vdW and RPBE are single points on those structures. optB88-vdW is close kin to rev-vdW-DF2, so their agreement shows little, and RPBE has no dispersion, so it binds large fragments too weakly. A star marks what is adsorbed. Each fragment is alone in its cell on a clean face, where a film that grows is crowded and rough. Energies are electronic, with no zero-point energy unless they say so. The slab is Al32Co32, with its lowest 32 atoms held, in a cell of 0.91 nm² by 25 Å, with a dipole correction. Its k-mesh is 2×2 shifted for structures and 3×3 shifted for energies, which are extrapolated from a Gaussian smearing of 0.2 eV. Each energy had a search for lower electronic states. rev-vdW-DF2's also tested for a magnet, and the other methods have spin only where it found one. Free molecules and solids were relaxed in rev-vdW-DF2 too, in cells and meshes of their own, and each method has one cutoff for them and the slab. Atoms count as bonded within 1.22 times the sum of their covalent radii plus 0.1 Å, and hollows of different stacking aren't told apart. Wavenumbers are with the slab held still, so by the reduced mass the stretch of a bond to one of its atoms is too low, by up to about half where that atom is much the lighter.", "search": "The learned potential PET-MAD relaxed 112 starts, which were made by docking it at random sites. It then tried 96 changes to the lowest. Another learned potential relaxed 144 more starts. DFT relaxed 5 of the proposed structures.", "known_errors": ["Against 9 binding energies of H, O and small molecules on Ru, Rh and Ir, derived from measurements, the mean absolute error was 0.33 eV (29% of the mean size) in rev-vdW-DF2, 0.49 (43%) in r²SCAN+rVV10, 0.33 (29%) in optB88-vdW and 0.29 (25%) in RPBE. In rev-vdW-DF2, all of them were too strong. RPBE's error is mostly that of NH₃ and two alkanes, which it binds too weakly or not at all. In rev-vdW-DF2, 7 differences between them of over 0.2 eV (0.61 on average) were 25% off, and 100% had the right sign. So rev-vdW-DF2 missed our pass mark (0.2 eV and 25%, with differences under 50% off and 85% right in sign). Trends between faces are barely tested. No measured case had a halogen, a precursor or a large ligand, or was on Mo or a compound.", "A random 75 early fragments were searched again, about three times as hard and from another seed. In rev-vdW-DF2 that found a state over 0.1 eV lower (3% of a mean formation energy) in 6 of them, by at most 0.8 eV. The larger ones among them had had about 50 to 65 starts on PET-MAD, where later ones have 112."], "first_starts_that_became_something_else_on_PET-MAD": {"CH3N(C)CH2CN(CH)CH3* + H*": 6, "CH3N(C)CH2CHN(CH)CH3*": 3, "cyclo[C(CH2N(CH)(CH3))CHN(CH3)]*": 2, "CH3N(CH)CHCN(CH)CH3* + H*": 1, "others": 4}, "formation_energy_eV": {"reaction": "6 CH4(g) + 2 NH3(g) → CH3N(CH)CH2CN(CH)CH3* + 10 H2(g)", "rev-vdW-DF2": 6.5, "r²SCAN+rVV10": 7.22, "optB88-vdW": 6.55, "RPBE": 9.46, "range": "2.96 eV, 40% of their mean size (0.72 eV without RPBE)", "signs": "agree"}, "in_rev-vdW-DF2": {"bonded": "C to 1 Co; C to 1 Al and 1 Co; N to 1 Al; C to 1 Al and 2 Co", "bonds_to_the_slab_Å": {"C1–Co(s)": [1.81], "C8–Co(s)": [1.9], "C8–Al(s)": [2.36], "N12–Al(s)": [1.99], "C13–Co(s)": [1.96, 2.0], "C13–Al(s)": [2.24]}, "own_bonds_Å": {"C1–N3": 1.36, "N3–C4": 1.47, "N3–C8": 1.42, "C8–C9": 1.52, "C9–N12": 1.48, "N12–C13": 1.53, "N12–C15": 1.48}, "bader_charge_e": -1.42, "bader_charges_e": {"C1": 0.18, "N3": -1.12, "C4": 0.32, "C8": -0.1, "C9": 0.3, "N12": -1.12, "C13": -0.32, "C15": 0.29}, "work_function_eV": {"clean": 5.0, "with_it": 3.3}, "d_band_centre_of_the_bonded_atoms_when_clean_eV": -0.72, "largest_move_of_a_slab_atom_Å": 0.2, "poses_and_their_eV_above_it_on_the_structures_mesh": [["C to 1 Co; C to 1 Al and 1 Co; N to 1 Al; C to 1 Al and 2 Co", 0.0], ["C to 1 Co (×3)", 0.05], ["C to 1 Co (×2); N to 1 Al; C to 2 Al and 1 Co", 0.19], ["C to 1 Co; C to 1 Al and 1 Co; N to 1 Co; C to 1 Al and 2 Co", 0.28], ["C to 1 Al and 2 Co (×2); N to 1 Co (×2); C to 1 Al and 1 Co", 0.31]], "structure_Å": "C1 0.00 0.00 1.67; H2 -0.68 -0.52 2.36; N3 0.96 0.67 2.36; C4 0.98 0.55 3.83; H5 1.06 1.54 4.30; H6 0.05 0.08 4.15; H7 1.82 -0.08 4.17; C8 1.94 1.43 1.67; C9 3.13 1.67 2.59; H10 2.82 2.37 3.39; H11 3.47 0.74 3.07; N12 4.30 2.29 1.92; C13 5.35 1.34 1.35; H14 5.90 0.91 2.21; C15 4.91 3.28 2.82; H16 5.83 3.67 2.36; H17 4.21 4.10 3.01; H18 5.19 2.79 3.78; Co(s) -0.09 -0.03 -0.14; Al(s) 2.48 -0.09 -0.06; Co(s) 1.56 2.18 -0.03; Al(s) 3.99 2.44 -0.04; Co(s) 6.45 2.15 -0.11; Co(s) 4.93 0.08 -0.09"}, "run_times": ["a search for a fragment's poses with the learned potential PET-MAD (82 atoms): 476 s on 16 vCPUs (AMD EPYC).", "relaxations with a learned potential, and not DFT (82 atoms): 35 s on one shared H100.", "rev-vdW-DF2 relaxation of a slab, 6 runs (64 to 82 atoms): 17 to 215 s each on 16 vCPUs (AMD EPYC, Intel Xeon).", "rev-vdW-DF2 single point on a slab, with a search for lower electronic states, 4 runs (64 to 82 atoms): 11 to 929 s each on 16 vCPUs (AMD EPYC, Intel Xeon).", "r²SCAN+rVV10 single point on a slab, with a search for lower electronic states, 2 runs (64 to 82 atoms): 66 to 247 s each on 16 vCPUs (AMD EPYC, Intel Xeon).", "optB88-vdW single point on a slab, with a search for lower electronic states, 2 runs (64 to 82 atoms): 23 to 30 s each on 16 vCPUs (AMD EPYC).", "RPBE single point on a slab, with a search for lower electronic states, 2 runs (64 to 82 atoms): 18 to 21 s each on 16 vCPUs (AMD EPYC).", "rev-vdW-DF2 force constants of an adsorbate by finite differences in the DFT code, 3 runs (82 atoms): 444 to 1,131 s each on 16 vCPUs (AMD EPYC, Intel Xeon)."]}